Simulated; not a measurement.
{"formula": "LiMn4O8", "space_group": "P2_12_12_1", "property": "effective masses", "method": {"name": "r²SCAN+U without spin–orbit coupling or phonons, as the bare bands' conductivity masses, averaged over each edge's carriers at 300 K", "program": "The DFT code and BoltzTraP2 26.3.1"}, "notes": ["A carrier's mass is the harmonic mean over directions.", "The distance to the next band is the least at one k-point, among the states within 0.1 eV of the edge.", "The moments are held in their order, which a real crystal may have lost at 300 K. Another order, even of nearly the same energy, can halve or double a heavy mass.", "These masses can depend strongly on the U, and with the same U two codes differed by a quarter in one of our tests. Real carriers in such a crystal may hop as small polarons, which are left out.", "Coordinates of k are in the reciprocal axes of the conventional cell.", "The remaining notes are on the crystal's structure and ground state.", "In our tests on oxides, the gap in r²SCAN with a U missed measured ones by 0.5 eV on average, and was about as often too wide as too narrow.", "r²SCAN+U can choose the wrong magnetic order, or give one to a crystal that really has none.", "With a U, an order of the d orbitals can distort a crystal far more than it really does."], "caution": "Some of these results are doubtful; see the notes after them.", "values": {"electron_mass_mₑ": 4.3, "electron_masses_by_direction_mₑ": {"along c": 3.2, "along a": 4.8, "along b": 5.7}, "electron_density_of_states_mass_mₑ": 3.8, "effective_density_of_conduction_states_at_300_K_per_cm3": 1.8e+20, "conduction_bottom_at": "Γ", "distance_to_the_next_conduction_band_of_its_spin_eV": 0.0, "hole_mass_mₑ": 12, "hole_masses_by_direction_mₑ": {"along c": 8.9, "along a": 14, "along b": 15}, "hole_density_of_states_mass_mₑ": 15, "effective_density_of_valence_states_at_300_K_per_cm3": 1.4e+21, "valence_top_at": "near k = (0.33, 0, 0.42)", "distance_to_the_next_valence_band_of_its_spin_eV": 0.0}, "structure": {"cell": {"a": 8.079, "b": 8.092, "c": 8.36}, "sites": [["Li", "4a", 0.0052, 0.0047, 0.4991], ["Mn", "4a", 0.1205, 0.8719, 0.8741], ["Mn", "4a", 0.1216, 0.1263, 0.1249], ["Mn", "4a", 0.1251, 0.3825, 0.3658], ["Mn", "4a", 0.127, 0.6243, 0.614], ["O", "4a", 0.1043, 0.8994, 0.1342], ["O", "4a", 0.1051, 0.111, 0.8994], ["O", "4a", 0.1155, 0.616, 0.3865], ["O", "4a", 0.1162, 0.3894, 0.5931], ["O", "4a", 0.1346, 0.631, 0.8466], ["O", "4a", 0.1359, 0.1473, 0.3553], ["O", "4a", 0.1371, 0.3676, 0.1348], ["O", "4a", 0.1456, 0.8572, 0.6197]], "relaxed_in": "r²SCAN+U (U = 1.7 eV on Mn)", "starting_structure": "a measured one from the Crystallography Open Database"}, "ground_state": {"method": "r²SCAN+U", "program": "dft", "energy_above_hull_meV_per_atom": 34, "magnetic_order": "antiferromagnetic"}, "notes_on_the_results": {"notes": ["HSE06 puts the conduction bottom at zone-boundary point k = (0.5, 0.5, 0.5), so the electrons' masses may differ from these.", "The gap of these bands, 1.25 eV, is well under HSE06's, 2.58, but HSE06 can overstate the gaps of such compounds, so either may be the nearer.", "The remaining notes are on the crystal's structure and ground state.", "The crystal's relaxation began in space group P2_13 with 52 atoms in the primitive cell, and didn't keep that symmetry."], "on_the_method": {"known_error": "We have no test on magnets or on bands as narrow as its electrons' and holes', whose masses depend strongly on the functional and the U, and whose real carriers often hop as small polarons."}}, "run_times": {"this_property": ["r²SCAN+U single point with band energies, 8 runs (52 atoms, 96 k-points, spin-polarised): from 90 s (bands at 1 k-point) to 5.5 min (bands at 160 k-points) on 16 vCPUs (AMD EPYC), summing to 34 min.", "BoltzTraP2, band interpolation and Boltzmann transport (52 atoms, 20 bands, 354 irreducible k-points): 4 s on 4 vCPUs (AMD EPYC).", "Together these used 9.0 vCPU-hours."]}}